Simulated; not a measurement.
{"formula": "TlRe3Br10", "space_group": "C2/m", "property": "relaxed structure and formation energy", "method": {"name": "r²SCAN+rVV10", "program": "our DFT code"}, "notes": ["A learned potential took the relaxation's first steps, and DFT finished it. No distortion of lower symmetry was looked for, except any that an order of spins or orbitals brings, so the crystal may be unstable against one.", "The values with spin–orbit coupling rest on a further run, with no atom moved. All the others leave it out. In our tests on six compounds, our DFT code and VASP differed by 0.01 eV per atom on average in the coupling's effect on the formation energy.", "The hull is built from a list of measured and predicted phases of these elements, in the same method. Most of those were relaxed by a learned potential and then loosely by DFT, which in a few left the potential's cell as it was.", "In our tests the cohesive energies of 22 transition metals missed by 0.4 eV per atom on average, and a compound carries its elements' errors in proportion.", "Without spin–orbit coupling, which lowers free atoms of Tl, Pb, Bi and Po, the cohesive energy is too high.", "A label such as Re1 counts that element's sites, in the structure's order.", "The formation energy is relative to hcp Tl, hcp Re and solid Br₂.", "Our list of phases has no other structure of this formula, so none was compared."], "caution": "Some of these results are doubtful; see the notes after them.", "structure": {"cell": {"a": 14.379, "b": 10.931, "c": 10.093, "beta": 93.03}, "sites": [["Tl", "4g", 0, 0.1984, 0], ["Re", "4i", 0.2342, 0, 0.8167], ["Re", "8j", 0.2014, 0.3893, 0.3676], ["Br", "4i", 0.0664, 0, 0.743], ["Br", "4i", 0.1532, 0, 0.058], ["Br", "4i", 0.3626, 0, 0.435], ["Br", "4i", 0.3709, 0, 0.9754], ["Br", "8j", 0.0435, 0.344, 0.2841], ["Br", "8j", 0.1561, 0.1609, 0.491], ["Br", "8j", 0.2324, 0.2337, 0.8209]], "relaxed_in": "r²SCAN+rVV10", "before_relaxation": {"source": "a guess, made by putting other elements into another crystal's structure, and relaxing or resizing it with learned potentials", "space_group": "C2/m", "cell": {"a": 14.779, "b": 10.903, "c": 10.455, "beta": 91.98}, "sites": [["Tl", "4g", 0, 0.2092, 0], ["Re", "4i", 0.2338, 0, 0.8085], ["Re", "8j", 0.201, 0.3888, 0.3699], ["Br", "4i", 0.071, 0, 0.7384], ["Br", "4i", 0.1488, 0, 0.0426], ["Br", "4i", 0.3649, 0, 0.4402], ["Br", "4i", 0.3661, 0, 0.9608], ["Br", "8j", 0.0476, 0.3381, 0.2924], ["Br", "8j", 0.1608, 0.1597, 0.4939], ["Br", "8j", 0.2331, 0.2335, 0.8139]]}}, "values": {"formation_energy_eV_per_atom": -0.518, "energy_above_hull_meV_per_atom": 7, "cohesive_energy_eV_per_atom": 3.46, "band_gap_eV": 0.84, "gap_is_direct": false, "least_direct_gap_eV": 0.86, "density_g_per_cm3": 6.55, "volume_Å3_per_atom": 28.29, "magnetic_order": "none", "formation_energy_with_spin_orbit_eV_per_atom": -0.491, "band_gap_with_spin_orbit_eV": 0.82, "least_direct_gap_with_spin_orbit_eV": 0.84, "dimensions_of_bonding": 3, "is_polar": false, "nearest_neighbours_Å": {"Re–Re": 2.42, "Re–Br": 2.43, "Tl–Br": 3.12}, "neighbours": {"Tl": "6 Br (2 at 3.12, 2 at 3.31 and 2 at 3.55 Å) [2 more Br at 3.79 Å]", "Re1": "2 Re at 2.44 Å and 5 Br at 2.47 to 2.76 Å", "Re2": "2 Re at 2.42 and 2.44 Å and 5 Br (4 at 2.43 to 2.55 and 1 at 2.88 Å)", "Br1": "1 Re at 2.49 Å and 2 Tl at 3.55 Å", "Br2": "1 Re at 2.76 Å and 2 Tl at 3.12 Å", "Br3 and Br7": "2 Re at 2.55 Å (57° apart)", "Br4": "1 Re at 2.47 Å", "Br5": "1 Re at 2.43 Å and 1 Tl at 3.31 Å (Re–Br–Tl 122°)", "Br6": "2 Re at 2.50 and 2.88 Å (104° apart)"}, "lowest_mixture_of_other_formulas": [{"formula": "ReBr3", "space_group": "R-3m", "share_of_atoms": 0.667, "formation_energy_eV_per_atom": -0.439, "structure_is_by_analogy": true}, {"formula": "Tl2ReBr6", "space_group": "Fm-3m", "share_of_atoms": 0.321, "formation_energy_eV_per_atom": -0.724, "structure_is_from": "our own calculations"}, {"formula": "Re", "share_of_atoms": 0.012}], "energy_above_that_mixture_meV_per_atom": 7}, "notes_on_the_results": {"notes": ["Through its 6 Br, Tl shares a face with 1 Tl, edges with 2 Re, and corners with 2 Re. Through its 5 Br, Re1 shares edges with 2 Tl, and corners with 2 Re (Re–Br–Re 57°). Through its 5 Br, Re2 shares an edge with 1 Re, and corners with 1 Tl and 2 Re (Re–Br–Re 57°).", "No lower state came from starting with parallel or opposed spins.", "The band gap is indirect, from a point near k = (0.61, 0.06, 0.46) to the zone-boundary point k = (1, 0, −0.5). At their nearest, the two edges' k-points lie 0.18 Å⁻¹ apart. The least direct gap lies at the zone-boundary point k = (1, 0, −0.5). Here k is in the reciprocal axes of the conventional cell.", "At its size, the gap in r²SCAN+rVV10 is typically 20 to 40% too narrow, by our tests, and can be under half the real one."], "on_the_method": {"known_error": "On compounds with a large volume per atom in our tests, it missed measured formation enthalpies by 0.06 eV per atom and volumes by 1.7% on average. Its competing phases and elements may have used any of our builds. Put on one zero, their energies agreed within 0.13 meV per atom in nine of ten, but about one magnetic run in fifty ended in another state."}}, "run_times": {"relaxation_and_ground_state": ["The learned potential PET-MAD, first guess at the structure, which DFT may not use (28 atoms): 14 s on 4 vCPUs (AMD EPYC).", "Our DFT code, r²SCAN+rVV10 single point, 5 runs (28 atoms): from 7 s (24 k-points, light settings) to 40 s (24 k-points, spin-polarised, light settings) on 16 vCPUs (Intel Xeon), summing to 1.9 min.", "Our DFT code, r²SCAN+rVV10 relaxation, 2 runs (28 atoms): 25 s (48 k-points, 2 steps) and 34 s (24 k-points, 8 steps) on 16 vCPUs (Intel Xeon).", "Our DFT code, r²SCAN+rVV10 single point with band energies, 2 runs (28 atoms, 36 k-points): 20 s (bands at 15 k-points) and 41 s (bands at 63 k-points) on 16 vCPUs (Intel Xeon).", "Our DFT code, r²SCAN+rVV10+SOC single point with band energies (28 atoms, 18 k-points, bands at 11 k-points): 36 s on 16 vCPUs (Intel Xeon).", "Together these used 73 vCPU-minutes."]}}